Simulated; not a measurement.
{"formula": "MgZn3Se4", "space_group": "P-43m", "property": "surface energy and band edges", "of": {"face": "(2 1 1)", "terminations": ["half a plane of Zn2Se2, with MgZnSe2 at 1.20 Å beneath it as cut", "half a plane of Zn2Se2, with MgZnSe2 at 1.14 Å beneath it as cut"]}, "method": {"name": "r²SCAN on a slab", "program": "dft"}, "notes": ["The cut leaves half of one plane on each side, and a face that ends in a whole plane can have very different values.", "The cut breaks 7.4 Zn–Se (2.46 Å) and 2.5 Mg–Se (2.55 Å) bonds per nm², for the two new faces together.", "The slab's two sides differ, so its energy and stress are their means, and any pair of numbers is in the order of the terminations.", "The slab is bare and stoichiometric. A learned potential (PET-OMat) chose its cut.", "The remaining notes are on the crystal's structure and ground state.", "The gap in r²SCAN is typically 20 to 30% too narrow, by our tests."], "caution": "Some of these results are doubtful; see the notes after them.", "structure": {"cell": {"a": 5.738}, "sites": [["Mg", "1a", 0, 0, 0], ["Zn", "3c", 0, 0.5, 0.5], ["Se", "4e", 0.2562, 0.2562, 0.2562]], "relaxed_in": "r²SCAN", "starting_structure": "an ordered model of a disordered alloy, made by putting other elements into a structure from the Materials Project or the Crystallography Open Database and relaxing it with the learned potential PET-OMat", "slab": {"atoms": 64, "thickness_A": 18.7, "surface_cell": {"a": 8.11, "b": 9.94, "gamma": 90.0}}}, "values": {"mean_surface_energy_J_per_m2": null, "ionisation_energy_eV": null, "electron_affinity_eV": null}, "ground_state": {"method": "r²SCAN", "program": "dft", "energy_above_hull_meV_per_atom": 14, "magnetic_order": "none"}, "notes_on_the_results": {"notes": ["As cut, the slab has an electric field inside, from a polar cut or from charge that passes between its sides, and it wasn't relaxed. Another termination of this face needn't have one. Such a field tilts a slab's levels, and makes its energy depend on its thickness. So its figures are unreliable, and none is given as a value."], "on_the_method": {"known_error": "None applies, since it gives no value."}}, "run_times": {"this_property": ["The learned potential PET-OMat, first guess at the structure, which DFT may not use (8 atoms): 9 s on 4 vCPUs (AMD EPYC).", "The learned potential PET-OMat, screening and relaxations of candidate slabs, 4 runs (at most 128 atoms): from 31 s (1 face) to 2.2 min (9 faces) on 16 vCPUs, summing to 5.2 min.", "r²SCAN single point, 9 runs: from 27 s (40 atoms, 12 k-points, cell with vacuum) to 6.3 min (96 atoms, 21 k-points, cell with vacuum) on 16 vCPUs (AMD EPYC), summing to 24 min.", "r²SCAN single point, 10 runs: from 7 s (8 atoms, 72 k-points) to 82 s (8 atoms, 1,176 k-points) on 4 vCPUs (AMD EPYC), summing to 5.0 min.", "r²SCAN relaxation in a fixed cell, 4 runs (cell with vacuum): from 9 s (24 atoms, 9 k-points, 3 steps) to 21 s (40 atoms, 6 k-points, 4 steps) on 16 vCPUs (AMD EPYC), summing to 53 s.", "r²SCAN single point with band energies, 2 runs (cell with vacuum): 40 s (32 atoms, 16 k-points, bands at 20 k-points) and 61 s (40 atoms, 12 k-points, bands at 22 k-points) on 16 vCPUs (AMD EPYC).", "r²SCAN single point with band energies (8 atoms, 54 k-points, bands at 1 k-point): 6 s on 4 vCPUs (AMD EPYC).", "HSE06 single point (8 atoms, 54 k-points): 7 s on 16 vCPUs (AMD EPYC).", "HSE06 single point, 2 runs (24 atoms, cell with vacuum): 3.7 min (9 k-points) and 4.7 min (6 k-points) on 16 vCPUs (AMD EPYC).", "Together these used 11 vCPU-hours.", "These runs were for 5 cuts of its faces together."]}}